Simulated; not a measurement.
{"formula": "AgIn5Se8", "space_group": "P-42m", "property": "point defect", "of": {"defect": "Ag on In's site", "site": ["In", "1b", 0.5, 0.5, 0.5]}, "method": {"name": "r²SCAN+rVV10 supercell at one k-point, searched from several starting structures in PBEsol, corrected for its size, and set against HSE06's band edges", "program": "VASP 6.6.1, with our DFT code for the band edges and the permittivity, and pydefect 0.10.1 for the correction"}, "notes": ["Charges from 0 to −4 were calculated, in a supercell of 56 atoms whose images lie 11.6 Å apart. There, at one mean-value k-point, away from Γ, VASP relaxed 17 defect structures with PBEsol, and then, with r²SCAN+rVV10, the best at each charge that the defect held. A relaxation stops, often at its first step in the second functional, once it is predicted to gain under 4 meV more in the first or 8 meV in the second, and that gain is counted. One that runs out of steps may have up to 50 meV left. The size correction (after Kumagai and Oba) uses a static permittivity of 10.4 to 11.5 by axis. Of two sites it is on the one that is lowest at a charge of −2, by 0.70 eV in PBEsol. Its other charges were started only there, and on another site its levels may differ.", "Where Ag has a partly filled d or f shell, its levels are less sure, since r²SCAN misplaces such a shell.", "Only the nearest neighbours are listed, so longer bonds may be left out.", "The remaining notes are on the crystal's structure and ground state.", "A real form can lie above another if it is made at high pressure or temperature. DFT can also misrank two forms, as r²SCAN puts rutile above anatase, and hcp Co above bcc.", "r²SCAN+rVV10 puts Cu's and Ag's filled d levels too high, so such a compound's gap is typically 0.6 to 1.1 eV too narrow, and can close."], "caution": "Some of these results are doubtful; see the notes after them.", "structure": {"cell": {"a": 5.799, "c": 11.761}, "sites": [["Ag", "1a", 0, 0, 0], ["In", "1b", 0.5, 0.5, 0.5], ["In", "4m", 0, 0.5, 0.2453], ["Se", "4n", 0.225, 0.225, 0.3883], ["Se", "4n", 0.2754, 0.2754, 0.8836]], "relaxed_in": "r²SCAN+rVV10", "starting_structure": "a measured one from the Crystallography Open Database"}, "values": {"host_band_gap_eV": 1.18, "stable_charges": [-1, -2], "further_charges_may_be_stable": true, "transition_levels": [{"charges": "-1/-2", "above_valence_band_eV": null, "below_conduction_band_eV": null}], "formation_energy_with_fermi_level_at_valence_band_top_eV": {"-1": null, "-2": 1.9}, "formation_energy_with_fermi_level_in_mid_gap_eV": 0.71, "growth_for_these_energies": {"favours_the_defect": "most", "chemical_potentials_from_elements_at_0_K_eV": {"Ag": -0.34, "In": -1.69}, "in_equilibrium_with": ["elemental Se", "solid AgIn₃Se₅ (structure by analogy)", "solid In₂Se₃ (structure by analogy)"]}, "opposite_growth": {"chemical_potentials_from_elements_at_0_K_eV": {"Ag": 0.0, "In": -0.66}, "in_equilibrium_with": ["elemental Ag", "solid AgIn₃Se₅ (structure by analogy)", "solid In₂Se₃ (structure by analogy)"], "adds_to_formation_energy_eV": 0.68}}, "ground_state": {"method": "r²SCAN+rVV10", "program": "our DFT code", "energy_above_hull_meV_per_atom": 6, "magnetic_order": "none"}, "notes_on_the_results": {"notes": ["Aligned by the mean electrostatic potential, HSE06's valence-band top lies 0.36 eV below r²SCAN+rVV10's, and its conduction-band bottom 0.19 eV above r²SCAN+rVV10's, whose gap is 0.63 eV with the supercell's settings. Unless it is said below, a deep level stays put while those edges move, so its depth changes by that edge's shift.", "The level (−1/−2) isn't settled: at a charge of −1, no state was found that holds its hole, but with a calculated band mass of 1.6 free-electron masses that would be bound too tightly for a hydrogen-like model. It isn't known whether the defect can turn positive.", "At a charge of −2, it has 4 Se at 2.63 to 2.66 Å, where In had 4 Se at 2.61 Å.", "These energies put the crystal 2 meV per atom above its competing phases of other formulas, which is within the functional's error, so it is taken as level with them, which narrows the chemical potentials' range or fixes them.", "These further numbers aren't settled. With a calculated band mass of 1.6 free-electron masses, a hydrogen-like model would bind the hole at a charge of −1 by roughly 0.7 eV, though it doesn't hold for so tight an orbit.", "Whether a charge more positive than −1 is stable isn't known, since that turns on an energy that this method can't give.", "These numbers aren't settled, and are only for information. With the Fermi level at the valence-band top, the formation energy came out at 1.47 eV or less at a charge of 0 and 1.65 eV or less at −1. A bound isn't a run's energy, but that of the next charge with a weakly bound carrier added.", "With the Fermi level at the valence-band top, the formation energy is 7.05 eV at a charge of −4. By these runs that charge is never stable, and in a larger cell the defect may not keep it.", "With the Fermi level less than 0.23 eV below the conduction-band bottom its energy is below zero, so it would form until it had pushed the Fermi level back.", "The remaining notes are on the crystal's structure and ground state.", "The crystal lies 6 meV per atom above another structure of this formula, one built by analogy with a form of AgIn₅S₈, in space group F-43m."], "on_the_method": {"known_error": "This sort of defect wasn't checked systematically, but donors' levels deeper than 0.1 eV were 0.4 eV from measured ones on average, and anion vacancies' 0.6 eV; formation energies were 0.5 eV off for Schottky and Frenkel pairs, nearly all in halides, and a like calculation of neutral oxygen vacancies was 0.8 eV off."}}, "run_times": {"this_property": ["Our DFT code, r²SCAN single point, 2 runs (14 atoms): 17 s (32 k-points) and 29 s (100 k-points) on 4 vCPUs (AMD EPYC).", "Our DFT code, r²SCAN single point with band energies (14 atoms, 64 k-points, bands at 59 k-points): 21 s on 16 vCPUs (AMD EPYC).", "Our DFT code, r²SCAN single point with band energies (14 atoms, 64 k-points, bands at 14 k-points): 31 s on 4 vCPUs (AMD EPYC).", "Our DFT code, HSE06 single point with band energies (14 atoms, 75 k-points, bands at 2 k-points): 4.1 min on 16 vCPUs (AMD EPYC).", "Our DFT code, r²SCAN single point with band energies (14 atoms, 75 k-points, bands at 4 k-points): 15 s on 4 vCPUs (AMD EPYC).", "Our DFT code, r²SCAN DFPT Γ-point phonons, permittivity and Born charges with their ground state (14 atoms, 100 k-points, 405-point k-mesh for the density and further k-points of its own for the field's response): 4.1 min on 16 vCPUs (AMD EPYC).", "pydefect, finite-size charge corrections, 16 runs: 2 to 5 s each on 4 vCPUs (AMD EPYC), summing to 46 s.", "Its runs, timed or not, include those on the perfect crystal, and any on an element, but not those behind its hull of competing phases."]}}